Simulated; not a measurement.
{"step": "Al(CH3)3* + NiCl2* → Al(CH3)3Cl* + NiCl*", "face": "Ni(111)", "about": "Part of a network of reactions for the thermal atomic layer deposition of Ni on itself. The slab was cut from the crystal at rev-vdW-DF2's lattice (a = 3.497 Å), and is 6.1 Å thick, with its lowest 50% of atoms held. It's a magnet in rev-vdW-DF2, with up to 0.7 μB on an atom, and the learned potentials that proposed its structures take no spin. In rev-vdW-DF2's tests of this slab with Cl, CO and an adatom, a finer k-mesh than the energies' moved an energy of adsorption by up to 0.01 eV (0.8%), a wider cell (where the site was the same) by 0.007 eV (0.4%), and more held layers by 0.01 eV (0.6%), where the percentages are of those energies' mean size. r²SCAN+rVV10 makes the clean slab a stronger magnet than rev-vdW-DF2 does (0.81 μB an atom against 0.65), and can stand apart on it: counted from CH₄ and H₂, it puts a C atom 0.48 eV higher, against at most 0.13 on the pure metals without spin.", "method": "Plane-wave PAW DFT in our DFT code. rev-vdW-DF2 made the structures and vibrations, from starts that learned potentials proposed, and r²SCAN+rVV10, optB88-vdW and RPBE are single points on those structures. optB88-vdW is close kin to rev-vdW-DF2, so their agreement shows little, and RPBE has no dispersion, so it binds large fragments too weakly. A star marks what is adsorbed. Each fragment is alone in its cell on a clean face, where a film that grows is crowded and rough. Energies are electronic, with no zero-point energy unless they say so. The slab is Ni100, with its lowest 50 atoms held, in a cell of 1.32 nm² by 22.5 Å, with a dipole correction. Its k-mesh is 2×2 shifted for structures and 2×2 shifted for energies, which are extrapolated from a Gaussian smearing of 0.2 eV. Each energy had a search for lower electronic states. rev-vdW-DF2's also tested for a magnet, and the other methods have spin only where it found one. Wavenumbers are with the slab held still, so by the reduced mass the stretch of a bond to one of its atoms is too low, by up to about half where that atom is much the lighter. Reactants and products are each at their lowest found, and apart, from runs that aren't among those timed here. For a metal complex that any cycle doses, a whole silane, H2, O2, O3 and N2O, that is only among the forms in which it lands from the gas. Atoms count as bonded within 1.22 times the sum of their covalent radii plus 0.1 Å, and hollows of different stacking aren't told apart.", "search": "The learned potential PET-MAD began 36 scans and 80 guesses with the bonds half made, and refined the lowest. Another learned potential climbed from 32 copies of the lowest tops. DFT tried 4 of the lowest paths, and a lower one may exist. Moves between sites and conformers are taken to be faster than the step. One calculator jumped between all these structures, which is the likely cause of any warning on its trajectory's energy.", "known_errors": ["Against 15 barriers of small molecules on Ru, Rh, Ir and NiAl, derived from measurements (three are those of functionals that match molecular beams, one of them RPBE), the mean absolute error was 0.41 eV (46% of the mean size) in rev-vdW-DF2, 0.50 (55%) in r²SCAN+rVV10, 0.35 (39%) in optB88-vdW and 0.16 (18%) in RPBE. On average rev-vdW-DF2 put the 7 from the gas 0.56 eV (77%) too low, the 5 splittings on the surface 0.29 eV (31%) too low and the 3 recombinations 0.28 eV (22%) too high. In rev-vdW-DF2, 29 differences between them of over 0.2 eV (0.87 on average) were 58% off, and 86% had the right sign. So rev-vdW-DF2 missed our pass mark (0.2 eV and 25%, with differences under 50% off and 85% right in sign). RPBE met it. Trends between faces are barely tested. No measured case had a halogen, a precursor or a large ligand, or was on Mo or a silicide.", "In all 26 whole reactions that were checked against tabulated enthalpies (of metal halides, carbonyls and RuO₄), all four methods put the way from the gaseous precursor to the film too far uphill, by a mean 1.6 to 1.9 eV a molecule (47% to 57% of the mean size). Their spread doesn't show this error, and how it's shared among the steps is unknown.", "A random 162 steps were searched again on PET-MAD alone, about three times as hard and from another seed. In rev-vdW-DF2 its top was over 0.1 eV lower (about 14% of a typical barrier) in 24, and that much higher in 11. Only 10 of the lower ones were converged saddles that lead to the products, and those were at most 0.5 eV lower.", "As a test of the program alone, VASP made r²SCAN+rVV10 single points on the same structures for 1099 steps of smaller fragments without spin. Its barriers differed from our DFT code's by a mean 0.004 eV (0.6% of their mean size), and by at most 0.03."], "outcome": "On the lowest proposed path DFT couldn't converge this step's saddle, so the barrier is only an estimate, which may be too high or too low. The top is no stationary point: DFT relaxed it with its reacting coordinates held where PET-MAD's path was highest, and with springs on any other bond within the adsorbate that was about to part. Its distances from the slab were held too, as a first relaxation slid away from that point or was otherwise unsound. ", "reaction_energy_eV": {"rev-vdW-DF2": 0.23, "r²SCAN+rVV10": 0.12, "optB88-vdW": 0.27, "RPBE": 0.3, "range": "0.18 eV, 78% of their mean size (0.15 eV without RPBE)", "signs": "agree"}, "in_rev-vdW-DF2": {"apart": {"Al(CH3)3*": "Al to 3 Ni; C to 1 Ni (×2)", "NiCl2*": "Ni to 3 Ni; Cl to 2 Ni; Cl to 1 Ni", "Al(CH3)3Cl*": "Al to 3 Ni; C to 2 Ni (×2); H to 1 Ni (×2); Cl to 1 Ni", "NiCl*": "Ni to 3 Ni; Cl to 1 Ni"}, "at_the_top": {"bonds_to_the_slab_Å": {"Al1–Ni(s)": [2.25, 2.69, 2.75, 2.76], "C6–Ni(s)": [2.16], "C10–Ni(s)": [2.07], "Ni14–Ni(s)": [2.26, 2.43, 2.56], "Cl15–Ni(s)": [2.24], "Cl16–Ni(s)": [2.25, 2.35]}, "own_bonds_Å": {"Al1–C2": 1.96, "Al1–C6": 2.07, "Al1–C10": 2.27, "Ni14–Cl15": 2.13, "Ni14–Cl16": 2.19}, "bader_charge_e": -0.15, "bader_charges_e": {"Al1": 2.19, "C2": -0.7, "C6": -0.71, "C10": -0.48, "Ni14": 0.37, "Cl15": -0.48, "Cl16": -0.47}, "work_function_eV": {"clean": 5.34, "with_it": 4.79}, "d_band_centre_of_the_bonded_atoms_when_clean_eV": -1.46, "moment_of_the_cell_μB": {"clean": 64.57, "with_it": 63.61}, "largest_move_of_a_slab_atom_Å": 0.31, "wavenumbers_cm-1": "46 49 57 76 90 93 109 113 125 131 158 178 184 197 202 227 238 248 252 290 343 370 431 497 546 586 615 643 656 671 1169 1175 1196 1297 1345 1366 1387 1393 1409 2645 2799 2903 2910 2921 2979 2988 2999 3007", "structure_Å": "Al1 0.00 0.00 1.97; C2 -0.60 -1.32 3.29; H3 -0.16 -2.31 3.10; H4 -0.36 -1.03 4.33; H5 -1.70 -1.42 3.22; C6 -0.80 1.88 2.32; H7 -1.53 2.62 1.88; H8 0.04 2.51 2.63; H9 -1.36 1.53 3.21; C10 2.24 -0.04 2.31; H11 3.21 0.47 2.25; H12 1.68 0.64 3.00; H13 2.37 -1.01 2.83; Ni14 -4.31 -0.85 1.88; Cl15 -4.17 1.22 2.35; Cl16 -5.20 -2.85 1.99; Ni(s) -0.38 -0.57 -0.18; Ni(s) -1.47 1.61 0.28; Ni(s) 2.05 -0.46 0.29; Ni(s) 0.91 1.66 -0.03; Ni(s) -4.03 -2.64 0.07; Ni(s) -5.37 -0.46 -0.09; Ni(s) -2.80 -0.51 0.00; Ni(s) -4.06 1.64 0.16; Ni(s) -6.56 -2.63 0.08"}}, "notes": ["Whatever has over nine atoms other than H, or touched its own image, is in a wider cell than the rest. Each energy is taken against its own cell's clean slab."], "notes_on_the_results": {"doubts": ["Al(CH3)3Cl* is 0.83 eV higher in rev-vdW-DF2 in the lowest pose found with no bond past the usual limit."]}, "run_times": ["a search for a fragment's poses with the learned potential PET-MAD (113 atoms): 2,129 s on 16 vCPUs (AMD EPYC).", "a search for a step's saddles with the learned potential PET-MAD (116 atoms): 7,235 s on 16 vCPUs (AMD EPYC).", "rev-vdW-DF2 search for a saddle and its ends in our DFT code, with the learned potential PET-MAD choosing the steps (116 atoms): 8,372 s on 16 vCPUs (Intel Xeon).", "rev-vdW-DF2 relaxation of a slab in our DFT code (100 atoms): 535 s on 16 vCPUs (Intel Xeon).", "rev-vdW-DF2 single point on a slab in our DFT code, with a search for lower electronic states, 3 runs (100 to 116 atoms): 277 to 741 s each on 16 vCPUs (AMD EPYC, Intel Xeon).", "r²SCAN+rVV10 single point on a slab in our DFT code, with a search for lower electronic states, 2 runs (100 to 116 atoms): 543 to 812 s each on 16 vCPUs (AMD EPYC).", "optB88-vdW single point on a slab in our DFT code, with a search for lower electronic states, 2 runs (100 to 116 atoms): 272 to 465 s each on 16 vCPUs (AMD EPYC, Intel Xeon).", "RPBE single point on a slab in our DFT code, with a search for lower electronic states, 2 runs (100 to 116 atoms): 229 to 282 s each on 16 vCPUs (AMD EPYC).", "searches for saddles and their ends with a learned potential, and not DFT (116 atoms): 20 s on one shared H100.", "rev-vdW-DF2 relaxation of a held top in our DFT code, with the learned potential PET-MAD choosing the steps (116 atoms): 527 s on 16 vCPUs (AMD EPYC).", "rev-vdW-DF2 force constants of an adsorbate by finite differences in our DFT code, 3 runs (116 atoms): 1,836 to 5,261 s each on 16 vCPUs (AMD EPYC, Intel Xeon)."]}